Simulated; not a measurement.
{"formula": "C8H6EuNO8", "space_group": "P-1", "property": "Mössbauer parameters", "of": {"nucleus": "151Eu"}, "method": {"name": "r²SCAN+rVV10", "program": "dft", "known_error": "In our tests its isomer shifts missed 26 measured ones by 1.3 mm/s on average, of a range of 14."}, "notes": ["The parameters are for atoms at rest. Velocities are for the γ ray of 21.54 keV. The coupling is eQVzz, for the ground level's tabulated quadrupole moment Q of +903 mb (Stone, IAEA, INDC(NDS)-0833, 2021).", "The isomer shift is against EuF₃, from the density at the nucleus by a straight line that is fitted to the measured shifts of 26 sites. It spreads the shifts of Eu(II) about half as widely again as they are measured. For Eu(III) it has held only in oxides and a fluoride. Beside Cl and Br, r²SCAN left that ion partly divalent, and its shift 4 mm/s too low. We haven't compared this nucleus's calculated couplings with measured ones.", "Spin–orbit coupling is left out, which can move the gradients at and beside Eu. In our tests it moved some heavy elements' by next to nothing, and Bi's in Bi₂Se₃ by over half.", "The gradients are those of the magnetic state, whose order, uneven filling of the orbitals or slight distortion can give a site a gradient or an asymmetry that the structure's symmetry forbids.", "The remaining notes are on the crystal's structure and ground state.", "r²SCAN puts Eu's filled 4f levels too high, which narrows the gap of a compound of divalent Eu or closes it, and its volume can be 5% too small. It also binds trivalent Eu too weakly, by about 0.6 eV for each Eu atom beyond its usual error, in our test against measurement.", "Beside the open 4f shell of trivalent Ce, Eu or Yb, the gap in r²SCAN+rVV10 usually opens at the 4f levels, and was 4 to 8 times too narrow in our tests on five oxides.", "r²SCAN+rVV10 can choose the wrong magnetic order, or give one to a crystal that really has none."], "caution": "The crystal's structure or ground state is in some doubt; see the notes after the results.", "structure": {"cell": {"a": 8.365, "b": 8.031, "c": 8.739, "alpha": 107.49, "beta": 113.25, "gamma": 89.42}, "sites": [["N", "2i", 0.0919, 0.3637, 0.2843], ["H", "2i", 0.0729, 0.1777, 0.8806], ["H", "2i", 0.1059, 0.6178, 0.6286], ["H", "2i", 0.2828, 0.3459, 0.1882], ["H", "2i", 0.3315, 0.7947, 0.9279], ["H", "2i", 0.3792, 0.8031, 0.5426], ["H", "2i", 0.3658, 0.6012, 0.4648], ["Eu", "2i", 0.3425, 0.2358, 0.6173], ["C", "2i", 0.0265, 0.2196, -0.0161], ["C", "2i", 0.0504, 0.9192, 0.5068], ["C", "2i", 0.0774, 0.6665, 0.7434], ["C", "2i", 0.147, 0.8231, 0.0474], ["C", "2i", 0.1444, 0.3133, 0.1511], ["C", "2i", 0.1984, 0.7622, 0.909], ["C", "2i", 0.2744, 0.9374, 0.2242], ["C", "2i", 0.459, 0.4376, 0.0307], ["O", "2i", 0.0396, 0.229, 0.5699], ["O", "2i", 0.2128, 0.0438, 0.3184], ["O", "2i", 0.2133, 0.9499, 0.5938], ["O", "2i", 0.2118, 0.4359, 0.4468], ["O", "2i", 0.3578, 0.3064, 0.9135], ["O", "2i", 0.4348, 0.9231, 0.2665], ["O", "2i", 0.4328, 0.711, 0.4848], ["O", "2i", 0.5023, 0.4781, 0.1937]], "relaxed_in": "r²SCAN+rVV10", "starting_structure": "a measured one from the Crystallography Open Database"}, "values": {"sites": {"Eu": {"isomer_shift_mm_per_s": 0.8, "quadrupole_coupling_mm_per_s": null}}}, "ground_state": {"method": "r²SCAN+rVV10", "program": "dft", "energy_above_hull_meV_per_atom": 221, "magnetic_order": "ferromagnetic", "kind_of_order_is_decided_in_this_method": false}, "notes_on_the_results": {"notes": ["At Eu the calculation gives a quadrupole coupling eQVzz of +6.97 mm/s, from Vzz = +5.54 at 30° to its shortest bond (to O) and η = 0.81, with Vzz in 10²¹ V/m².", "No quadrupole coupling is given as a value, since the f shell isn't half full, and this calculation can't be relied on for which of its orbitals are filled.", "No hyperfine field is given, since in our tests at Eu and Gd its contact part was 3 to 8 times the whole measured field.", "The remaining notes are on the crystal's structure and ground state.", "Its volume ends 5% smaller than in the measured structure from which it began.", "Its Eu has a moment of about 6 μB, which marks it as trivalent, or nearly so. The real trivalent ion has no moment in its ground state, since its orbital moment, which is left out here, cancels its spin. r²SCAN+rVV10 also puts its one empty majority-spin 4f level at or just above the Fermi level, which closes any real gap or makes it far too narrow.", "The magnetic order is undecided, since the lowest states are too close to rank with confidence."]}, "run_times": {"this_property": ["r²SCAN+rVV10 single point with electric field gradients (48 atoms, 80 k-points, spin-polarised): 3.0 min on 16 vCPUs (AMD EPYC)."]}}